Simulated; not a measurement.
{"formula": "Ca2Fe22O33", "space_group": "P1", "property": "magnetic ground state among collinear orders", "method": {"name": "r²SCAN+U (U = 2.5 eV on Fe)", "program": "dft", "known_error": "On oxides and halides with a U in our tests, it told rightly whether a magnet has a net moment or is an antiferromagnet in 158 of 184, missed measured ordered moments by 0.3 μB on average, and gave an order to 10 of 11 that really have none. Its competing phases and elements may have used any of our builds. Put on one zero, their energies agreed within 0.13 meV per atom in nine of ten, but about one magnetic run in fifty ended in another state."}, "notes": ["The moments are spins alone, and a site's is that within a sphere whose radius is about 0.4 of its atom's shortest bond.", "A label such as Fe21 counts that element's sites, in the structure's order.", "In our tests on oxides, the gap in r²SCAN with a U missed measured ones by 0.5 eV on average, and was about as often too wide as too narrow.", "With a U, an order of the d orbitals can distort a crystal far more than it really does."], "caution": "Some of these results are doubtful; see the notes after them.", "values": {"magnetic_order": "ferrimagnetic", "kind_of_order_is_decided_in_this_method": true, "net_moment_μB_per_formula_unit": 28.0, "magnetisation_T": 0.52, "site_moments_μB": {"Fe21": -3.73, "Fe5": -3.73, "Fe20": 3.4, "Fe6": 3.4, "Fe19": -3.8, "Fe7": -3.8, "Fe17": 3.94, "Fe9": 3.95, "Fe14": -3.71, "Fe12": -3.71, "Fe18": 3.83, "Fe8": -3.85, "Fe3": -3.38, "Fe2": 3.41, "Fe1": 3.95, "Fe13": 3.94, "Fe10": 3.92, "Fe22": 3.92, "Fe11": 3.91, "Fe16": 3.91, "Fe4": 3.92, "Fe15": 3.92, "O2": -0.04, "O30": 0.09, "O7": 0.09, "O28": 0.18, "O9": 0.18, "O25": -0.09, "O12": -0.09, "O20": 0.13, "O17": 0.13, "O13": 0.08, "O24": 0.08, "O33": 0.06, "O18": 0.05, "O32": 0.05, "O4": 0.05, "O19": 0.05, "O5": 0.06, "O29": 0.36, "O11": 0.34, "O27": 0.35, "O8": 0.35, "O26": 0.35, "O10": 0.36, "O14": -0.13, "O1": -0.07, "O21": 0.04, "O23": 0.04, "O3": -0.07, "O16": -0.13}, "list_of_orders": [{"order": "the ground state's order (spins opposed in none of the Fe–Fe pairs at 2.96 Å, 3% at 3.01 Å and 2/3 at 3.36 Å)", "energy_meV_per_magnetic_atom": -142}, {"order": "spins opposed in none of the Fe–Fe pairs at 2.96 Å, 21% at 3.01 Å and 2/3 at 3.36 Å", "energy_meV_per_magnetic_atom": -125}, {"order": "spins opposed in 1/3 of the Fe–Fe pairs at 2.96 Å, 29% at 3.01 Å and none at 3.36 Å", "energy_meV_per_magnetic_atom": -113}, {"order": "spins opposed in none of the Fe–Fe pairs at 2.96 Å, 29% at 3.01 Å and none at 3.36 Å", "energy_meV_per_magnetic_atom": -112}, {"order": "parallel spins", "energy_meV_per_magnetic_atom": 0}]}, "structure": {"cell": {"a": 5.932, "b": 5.941, "c": 20.951, "alpha": 82.11, "beta": 82.01, "gamma": 60.18}, "sites": [["Ca", "1a", 0, 0, 0], ["Ca", "1a", 0.0928, 0.0908, 0.7069], ["Fe", "1a", 0.0464, 0.045, 0.3534], ["Fe", "1a", 0.0462, 0.5451, 0.3534], ["Fe", "1a", 0.0471, 0.3648, 0.8533], ["Fe", "1a", 0.1363, 0.6126, 0.591], ["Fe", "1a", 0.1624, 0.155, 0.5034], ["Fe", "1a", 0.2534, 0.2545, 0.2353], ["Fe", "1a", 0.342, 0.3434, 0.9673], ["Fe", "1a", 0.3865, 0.7022, 0.8534], ["Fe", "1a", 0.4226, 0.4248, 0.7117], ["Fe", "1a", 0.4493, 0.474, 0.117], ["Fe", "1a", 0.4751, 0.9578, 0.1156], ["Fe", "1a", 0.5148, 0.5186, 0.44], ["Fe", "1a", 0.5463, 0.0453, 0.3534], ["Fe", "1a", 0.5779, 0.5716, 0.2668], ["Fe", "1a", 0.6209, 0.6383, 0.59], ["Fe", "1a", 0.6416, 0.1319, 0.591], ["Fe", "1a", 0.6699, 0.6643, 0.9951], ["Fe", "1a", 0.7089, 0.0416, 0.8536], ["Fe", "1a", 0.7515, 0.7466, 0.7395], ["Fe", "1a", 0.8394, 0.8353, 0.4716], ["Fe", "1a", 0.9301, 0.9352, 0.2035], ["Fe", "1a", 0.9567, 0.4532, 0.1158], ["O", "1a", 0.0054, 0.407, 0.9521], ["O", "1a", 0.0472, 0.0232, 0.8529], ["O", "1a", 0.0868, 0.4587, 0.7546], ["O", "1a", 0.1098, 0.6006, 0.1727], ["O", "1a", 0.1185, 0.1164, 0.174], ["O", "1a", 0.1844, 0.7017, 0.408], ["O", "1a", 0.1993, 0.1789, 0.4105], ["O", "1a", 0.2834, 0.7446, 0.6435], ["O", "1a", 0.311, 0.312, 0.0636], ["O", "1a", 0.3122, 0.2786, 0.6435], ["O", "1a", 0.3446, 0.8094, 0.0634], ["O", "1a", 0.3935, 0.3715, 0.8621], ["O", "1a", 0.3939, 0.9064, 0.2992], ["O", "1a", 0.4025, 0.6401, 0.9503], ["O", "1a", 0.4032, 0.3804, 0.2953], ["O", "1a", 0.4559, 0.685, 0.7566], ["O", "1a", 0.4848, 0.4805, 0.532], ["O", "1a", 0.4948, 0.9774, 0.5349], ["O", "1a", 0.5976, 0.1184, 0.1719], ["O", "1a", 0.6079, 0.6099, 0.1748], ["O", "1a", 0.6355, 0.0072, 0.9506], ["O", "1a", 0.689, 0.7101, 0.4115], ["O", "1a", 0.6914, 0.0838, 0.7564], ["O", "1a", 0.6989, 0.1838, 0.4077], ["O", "1a", 0.7025, 0.7267, 0.8451], ["O", "1a", 0.7475, 0.3093, 0.6437], ["O", "1a", 0.7796, 0.3452, 0.0636], ["O", "1a", 0.7815, 0.7786, 0.6433], ["O", "1a", 0.8102, 0.7813, 0.0628], ["O", "1a", 0.8932, 0.9115, 0.2963], ["O", "1a", 0.9082, 0.3882, 0.2988], ["O", "1a", 0.9765, 0.4898, 0.5342], ["O", "1a", 0.9791, 0.9687, 0.5328]], "relaxed_in": "r²SCAN+U (U = 2.5 eV on Fe)", "starting_structure": "a measured one from the Crystallography Open Database"}, "ground_state": {"method": "r²SCAN+U", "program": "dft", "energy_above_hull_meV_per_atom": 18}, "notes_on_the_results": {"notes": ["By their coarse meshes of k-points, the list's energies can be several meV off.", "An atom of Fe has a shortest bond of 2.04 Å, against 2.18 in the starting structure.", "The crystal's relaxation began in space group R32 with 57 atoms in the primitive cell, and didn't keep that symmetry.", "Spins are parallel out to 3.05 Å, and opposed in all of the Fe18–Fe19 pairs at 3.06 Å and in none of the Fe19–Fe8 pairs at 3.07 Å.", "This is the lowest state found from 81 collinear starts. The list's distances and energies, per Fe, are from rougher runs with fewer k-points, on the structure relaxed from parallel spins. With the two compared states relaxed and with the full k-points, this state lies 167 meV per Fe below parallel spins. The list leaves out further states, from −110 up. In the list, the states at −125, −113, −112 and 0 are metals.", "The electrons with a U may settle in several states, and this is the lowest that a search found in this cell. The orbitals with a U have less symmetry than the starting structure, and the atoms were free to follow. A run that starts from free atoms' orbitals, with high parallel spins, ends instead in a metal. Before DFT's relaxation, which may have begun from a structure that a learned potential had relaxed, that lies 2 meV per atom above the lowest state that a search of the orbitals finds."]}}